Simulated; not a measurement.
{"formula": "PtAlTaO6", "space_group": "P4_2nm", "property": "dielectric response", "method": {"name": "r²SCAN perturbation theory, at 0 K", "program": "dft", "known_error": "In our tests against measurements, in r²SCAN, electronic permittivities over 5, in transition metals' compounds, were typically 16% too high (12 crystals), and static ones under 20 in those compounds were 13% off (10, mostly measured at room temperature)."}, "notes": ["In our tests on crystals that have gaps under 1.5 eV and no Pb or Bi, the electronic permittivity was up to 40% off.", "The indices and the reflectance, at normal incidence, hold well below the gap and above the vibrations, and the polarisability is by Clausius and Mossotti's relation. A single permittivity is a mean over directions, and the single index and the reflectance follow from the mean electronic permittivity. The principal indices are listed lowest first, and the birefringence is their spread.", "Tensors have x along a and y in the plane of a and b, and a Born tensor is that of the atom at its site's listed position, with a row for each direction of the field. An element's sites are numbered in the structure's order.", "The listed frequencies are harmonic, at Γ and transverse, with each degenerate set given once. Stability away from Γ wasn't calculated.", "The static permittivity is for a cell that keeps its shape, so it leaves out any part from a piezoelectric strain.", "The values leave out spin–orbit coupling.", "The remaining notes are on the crystal's structure and ground state.", "In our tests on compounds of Rh, Ir, Pd, Pt or Au with oxygen or a halogen, the gap in r²SCAN was typically 30 to 50% narrower than HSE06's, which may itself be too wide."], "caution": "Some of these results are doubtful; see the notes after them.", "structure": {"cell": {"a": 4.58, "c": 9.005}, "sites": [["Pt", "2a", 0, 0, 0], ["Al", "2a", 0, 0, 0.334], ["Ta", "2a", 0, 0, 0.6698], ["O", "4c", 0.1902, 0.1902, 0.4968], ["O", "4c", 0.1906, 0.1906, 0.1745], ["O", "4c", 0.2064, 0.2064, 0.8287]], "relaxed_in": "r²SCAN", "starting_structure": "a calculated one from the Alexandria database"}, "values": {"static_permittivity": 16.1, "electronic_permittivity": 5.78, "ionic_permittivity": 10.3, "refractive_index": 2.4, "principal_refractive_indices": [2.347, 2.347, 2.514], "birefringence": 0.166, "reflectance_below_the_gap": 0.17, "electronic_polarisability_Å3_per_formula_unit": 13.9, "static_permittivity_tensor": [[15.6, 0, 0], [0, 15.6, 0], [0, 0, 17.2]], "electronic_permittivity_tensor": [[5.51, 0, 0], [0, 5.51, 0], [0, 0, 6.32]], "born_charges_e": [{"site": "Pt", "mean": 3.28, "tensor": [[3.07, -0.84, 0], [-0.84, 3.07, 0], [0, 0, 3.68]]}, {"site": "Al", "mean": 3.59, "tensor": [[3.5, -0.66, 0], [-0.66, 3.5, 0], [0, 0, 3.76]]}, {"site": "Ta", "mean": 7.12, "tensor": [[6.69, -0.78, 0], [-0.78, 6.69, 0], [0, 0, 7.98]]}, {"site": "O1", "mean": -2.48, "tensor": [[-2.51, -1.44, 0.75], [-1.44, -2.51, 0.75], [0.25, 0.25, -2.41]]}, {"site": "O2", "mean": -2.28, "tensor": [[-2.35, -1.24, -0.18], [-1.24, -2.35, -0.18], [-0.6, -0.6, -2.13]]}, {"site": "O3", "mean": -2.24, "tensor": [[-1.77, -0.77, 0.07], [-0.77, -1.77, 0.07], [-0.18, -0.18, -3.17]]}], "infrared_active_frequencies_cm-1": [93, 156, 182, 209, 275, 314, 334, 363, 391, 410, 461, 497, 515, 537, 540, 562, 607, 648, 687, 693, 766, 828], "permittivity_that_each_adds": [0.07, 0.2, 2.21, 1.28, 0.13, 0.55, 0.0, 0.01, 1.19, 0.36, 0.13, 1.84, 0.02, 0.11, 0.04, 1.55, 0.0, 0.26, 0.08, 0.28, 0.01, 0.0], "other_optical_frequencies_cm-1": [148, 166, 181, 237, 293, 356, 395, 400, 413, 493, 590, 681, 733, 770, 839], "highest_polar_longitudinal_frequency_cm-1": 830}, "ground_state": {"method": "r²SCAN", "program": "dft", "energy_above_hull_meV_per_atom": 28, "magnetic_order": "none"}, "notes_on_the_results": {"notes": ["The k-mesh may be coarse for the vibrations. It wasn't refined further, since a small error in their forces would change the static permittivity by under 4%.", "Of the 10.3 that the ions add to the mean permittivity, 2.21 comes from the vibration at 182 cm⁻¹ (kinetic energy 55% Ta and 35% Pt), 1.84 from that at 497 cm⁻¹ (50% O and 47% Al) and 1.55 from that at 562 cm⁻¹ (90% O). The lowest vibration that adds 0.1 or more is at 156 cm⁻¹ (70% Pt and 14% O), and adds 0.20. The polar vibrations' mean frequency, weighted by what each adds and taken over inverse squares, is 274 cm⁻¹. That leaves out those under 156 cm⁻¹, which together add only 0.07.", "The lowest optical vibration's kinetic energy is 81% Ta and 11% Pt, and the highest one's 98% O."]}, "run_times": {"this_property": ["r²SCAN DFPT Γ-point phonons, permittivity and Born charges with their ground state (18 atoms, 72 k-points, further k-points of its own for the field's response): 41 s on 16 vCPUs (AMD EPYC)."]}}